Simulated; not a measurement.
{"material": "amorphous SiO₂/largely crystalline HfO₂ with an oxide layer of 75% Nb and 25% Lu", "family": "dipole layers between amorphous silica and largely crystalline hafnia", "design": {"dopant": "Lu", "codopant": "Nb", "share": 75}, "added_cations_1e14_per_cm2": {"Lu": 1.81, "Nb": 5.44}, "method": "Learned potentials made this structure. NEP89 quenched the two films, and PET-MAD relaxed them, and then, with every mass set to 25 u, melted the middle of the stack at 5000 K, held it at 3200 K for 4.5 ps, cooled it to 1400 K in 9 ps and then to 100 K, and relaxed it. r²SCAN at 500 eV (PAW, Γ point, dipole correction) then relaxed it for up to 12 steps, towards 0.12 eV/Å. Atoms tagged 0 stayed where the potentials put them, and those tagged 2 moved as one body. The undoped stacks' and crystalline oxides' values were calculated beforehand in the DFT code, with the same PAW files. A threshold shift is the vacuum step of a blank, which is the same stack with a layer of HfO₂, less this stack's.", "check_against_measurements": "This method missed its check: for six elements, differences between mean shifts were 0.32 V off, where 0.25 was allowed and predicting no change gives 0.44. That supports a large change's direction, and not its size. The other quantities are unchecked. No measured shift was compared for Lu. No measured shift was compared for Nb.", "limits": "There is no silicon channel, gate metal or fixed charge, and the layer was put at the interface by hand. The potentials have no explicit long-range electrostatics. PET-MAD's energies favour large dipoles more than r²SCAN's do, so it probably exaggerates differences between layers. The slab's free faces can set its gap. The melt's height is fixed by an assumed volume for each oxide, which the added thickness mostly repeats.", "note": "This is one small glass. Its step scatters from glass to glass by 0.6 to 1.2 V, depending on the layer, so only the mean of many is a prediction. A state's shares are as the DFT code divides it among the atoms, and another division would give other shares.", "zero_of_the_shifts": "The blank only adds HfO₂ to HfO₂, which should shift nothing, yet its vacuum step lies 0.26 ± 0.05 V from that of the stack with no layer, for an unknown cause. So the zero of these shifts is unsure by about that much, and those from the blank were mostly more negative than the measured ones. This layer's mean shift is negative from the blank and positive from the stack with no layer, so the calculation doesn't show which way it moves a threshold.", "threshold_shift_of_all_cells_V": {"mean": -0.07, "standard_error": 0.066, "cells": 128, "mean_from_the_stack_with_no_layer": 0.194}, "r2SCAN": {"vacuum_step_hafnia_less_silica_eV": -0.268, "slab_gap_eV": 3.508, "highest_filled_state_shares": {"O": 0.93, "Si": 0.0, "Hf": 0.07, "Lu": 0.0, "Nb": 0.0}, "lowest_empty_state_shares": {"O": 0.31, "Si": 0.01, "Hf": 0.01, "Lu": 0.01, "Nb": 0.66}, "threshold_shift_V": -0.466, "largest_force_left_eV_per_angstrom": 0.105, "dopants": {"Lu": {"effective_coordination_number": 4.97, "oxygen_bond_angstrom": 2.205, "share_of_its_oxygens_on_Si": 0.45, "share_of_its_oxygens_on_Hf": 0.45}, "Nb": {"effective_coordination_number": 4.4, "oxygen_bond_angstrom": 1.914, "share_of_its_oxygens_on_Si": 0.36, "share_of_its_oxygens_on_Hf": 0.5}}, "Si_O_Si_bridges": 41, "oxygens_on_one_Si": 13, "O_O_bonds": 0}, "structure_from_the_learned_potentials": {"cell_angstrom": [10.5, 10.5, 30.0], "elements": "O O Si O O O O O O O Si O O O Si Si O O Si Si O O Si Si O O Si O Si Si O Si Si Si Si Si O Si Si O Si O Si O O O O O Si O O O O O O Si O O O O O O O Si O O Si O O O O O O Hf Hf Hf O O O Hf O O O O O Hf O O O Hf Hf Hf O O O Hf O O O O O Hf O O O O O O O Hf O O O O Hf O Hf O O Hf Hf O O O Hf O O O O O Hf O Hf Hf Hf Hf O Hf O O O Hf O Hf O O O O O O Lu Nb O O Lu O O Nb O Nb O O O Nb O O Nb O O Nb", "tags": "10100010110100101111011010000011100011111111101011110000100000100001011122112221211122111112122221211212212122121111121221112222222111121112222111111111111111111111111111", "positions_angstrom": [[9.119, 8.807, 10.258], [10.096, 2.97, 6.27], [0.27, 8.749, 10.55], [10.276, 7.886, 8.393], [8.275, 9.634, 7.75], [0.673, 5.413, 7.512], [8.746, 5.824, 10.143], [6.567, 9.819, 5.605], [0.684, 6.947, 10.303], [8.848, 0.708, 12.982], [7.968, 6.648, 6.619], [3.85, 6.012, 11.375], [10.433, 0.871, 7.815], [6.603, 4.826, 8.611], [4.78, 7.284, 10.938], [10.237, 1.318, 6.26], [4.994, 4.075, 12.844], [6.596, 9.692, 13.507], [6.145, 3.294, 11.997], [10.067, 5.744, 11.107], [8.426, 7.992, 5.763], [3.298, 3.49, 10.929], [0.365, 6.027, 16.626], [3.906, 7.888, 8.169], [4.43, 8.517, 14.751], [9.047, 0.356, 5.636], [1.273, 0.52, 8.646], [5.052, 3.951, 6.79], [8.095, 9.594, 6.137], [8.754, 8.41, 8.702], [6.846, 4.403, 11.081], [8.93, 2.283, 12.586], [4.013, 2.112, 10.41], [2.573, 0.771, 6.106], [4.541, 2.48, 7.24], [5.128, 10.182, 6.27], [1.458, 1.834, 12.889], [7.9, 10.426, 14.072], [5.023, 9.272, 13.422], [4.948, 8.223, 12.198], [7.138, 5.524, 9.995], [3.138, 0.808, 10.735], [3.616, 4.56, 12.091], [2.395, 4.516, 13.158], [0.863, 9.249, 11.928], [2.347, 10.496, 7.541], [7.414, 2.846, 12.887], [4.578, 6.407, 8.02], [10.455, 3.028, 9.968], [0.447, 4.416, 10.711], [6.244, 6.822, 10.392], [9.413, 2.353, 11.026], [7.896, 7.128, 8.188], [5.435, 1.147, 6.952], [3.135, 2.264, 6.444], [9.962, 4.317, 7.232], [5.484, 2.082, 11.165], [4.354, 2.448, 8.847], [2.32, 7.533, 7.93], [6.473, 6.124, 6.262], [8.878, 5.3, 6.509], [1.109, 0.936, 5.425], [4.083, 8.192, 9.75], [0.96, 6.769, 8.406], [9.624, 3.639, 8.679], [4.681, 8.892, 7.156], [5.628, 5.337, 7.413], [1.144, 1.982, 9.52], [3.78, 10.468, 5.346], [8.911, 9.408, 14.866], [0.614, 7.649, 16.26], [1.057, 9.713, 9.527], [5.837, 5.734, 22.643], [7.092, 2.232, 24.224], [7.759, 4.797, 17.826], [6.099, 2.381, 20.429], [8.56, 5.736, 22.83], [5.837, 2.233, 22.642], [5.8, 0.484, 24.599], [1.437, 1.673, 17.184], [5.798, 7.489, 24.599], [4.692, 0.5, 21.038], [1.833, 4.166, 20.346], [8.592, 7.916, 17.364], [0.545, 3.985, 24.591], [9.676, 7.485, 23.118], [8.987, 5.768, 19.152], [7.954, 9.562, 20.176], [8.684, 0.289, 17.202], [8.581, 7.775, 19.342], [8.628, 0.765, 19.236], [7.094, 9.231, 24.224], [6.299, 6.044, 17.451], [3.312, 2.236, 22.839], [5.84, 9.23, 22.641], [9.674, 3.985, 23.116], [0.546, 0.484, 24.592], [6.724, 4.326, 19.63], [8.562, 9.234, 22.831], [3.17, 0.476, 17.14], [2.458, 9.568, 19.518], [4.424, 7.488, 23.129], [9.269, 5.649, 16.437], [8.241, 7.483, 24.648], [2.986, 3.985, 24.651], [4.497, 7.547, 20.973], [5.798, 3.987, 24.6], [1.89, 9.904, 14.188], [8.239, 3.985, 24.643], [1.836, 9.234, 24.224], [7.994, 2.049, 20.534], [0.544, 7.485, 24.592], [0.869, 5.773, 18.145], [10.441, 1.853, 18.696], [3.396, 7.667, 19.144], [10.269, 2.344, 15.992], [0.646, 2.367, 20.518], [0.588, 5.729, 22.635], [9.957, 3.963, 20.981], [1.838, 5.732, 24.223], [7.093, 5.735, 24.224], [9.865, 7.482, 20.944], [6.287, 0.646, 19.232], [4.625, 3.914, 21.051], [9.675, 0.486, 23.118], [3.309, 9.237, 22.839], [2.985, 0.485, 24.654], [3.31, 5.736, 22.837], [0.584, 2.233, 22.637], [8.241, 0.483, 24.646], [4.426, 0.486, 23.13], [10.239, 0.483, 20.924], [5.605, 5.717, 20.522], [0.78, 9.114, 20.482], [6.001, 9.324, 20.519], [4.426, 3.987, 23.127], [6.77, 6.628, 14.776], [4.008, 0.519, 18.956], [4.028, 5.623, 19.164], [0.586, 9.23, 22.637], [8.558, 2.234, 22.83], [1.838, 2.234, 24.223], [2.984, 7.485, 24.652], [0.341, 5.66, 20.169], [9.791, 3.302, 13.552], [0.778, 10.281, 16.682], [9.679, 6.007, 12.613], [4.696, 2.539, 18.828], [2.187, 2.438, 15.344], [4.833, 9.104, 18.929], [2.572, 9.109, 16.005], [2.198, 0.181, 12.584], [1.724, 7.245, 20.244], [6.39, 8.862, 16.598], [8.452, 5.431, 14.41], [2.404, 1.791, 19.559], [7.966, 2.67, 17.981], [9.674, 9.197, 16.591], [2.368, 3.534, 17.614], [8.436, 2.171, 16.23], [7.7, 3.866, 15.778], [6.826, 7.326, 20.19], [7.393, 1.1, 15.078], [3.283, 3.804, 19.128], [10.113, 9.214, 18.878], [4.095, 0.042, 13.062], [1.222, 3.468, 14.254], [3.676, 7.569, 17.124], [0.937, 5.023, 15.416], [5.65, 7.402, 16.119]]}, "structure_after_r2SCAN": {"cell_angstrom": [10.5, 10.5, 30.0], "elements": "O O Si O O O O O O O Si O O O Si Si O O Si Si O O Si Si O O Si O Si Si O Si Si Si Si Si O Si Si O Si O Si O O O O O Si O O O O O O Si O O O O O O O Si O O Si O O O O O O Hf Hf Hf O O O Hf O O O O O Hf O O O Hf Hf Hf O O O Hf O O O O O Hf O O O O O O O Hf O O O O Hf O Hf O O Hf Hf O O O Hf O O O O O Hf O Hf Hf Hf Hf O Hf O O O Hf O Hf O O O O O O Lu Nb O O Lu O O Nb O Nb O O O Nb O O Nb O O Nb", "tags": "10100010110100101111011010000011100011111111101011110000100000100001011122112221211122111112122221211212212122121111121221112222222111121112222111111111111111111111111111", "positions_angstrom": [[9.144, 8.783, 10.267], [10.096, 2.97, 6.27], [0.302, 8.726, 10.54], [10.276, 7.886, 8.393], [8.275, 9.634, 7.75], [0.673, 5.413, 7.512], [8.841, 5.806, 10.104], [6.567, 9.819, 5.605], [0.75, 6.91, 10.23], [9.139, 0.56, 12.875], [7.968, 6.648, 6.619], [3.959, 5.925, 11.377], [10.433, 0.871, 7.815], [6.603, 4.826, 8.611], [4.873, 7.199, 10.923], [10.237, 1.318, 6.26], [5.19, 3.971, 12.77], [6.931, 9.576, 13.407], [6.333, 3.165, 11.932], [10.189, 5.696, 11.029], [8.426, 7.992, 5.763], [3.415, 3.382, 10.938], [0.841, 5.873, 16.526], [3.906, 7.888, 8.169], [4.862, 8.438, 14.718], [9.047, 0.356, 5.636], [1.273, 0.52, 8.646], [5.052, 3.951, 6.79], [8.095, 9.594, 6.137], [8.754, 8.41, 8.702], [7.071, 4.262, 11.023], [9.124, 2.149, 12.54], [4.124, 2.023, 10.398], [2.573, 0.771, 6.106], [4.541, 2.48, 7.24], [5.128, 10.182, 6.27], [1.668, 1.597, 12.922], [8.258, 10.257, 14.008], [5.34, 9.199, 13.36], [5.124, 8.138, 12.167], [7.237, 5.45, 9.984], [3.27, 0.698, 10.694], [3.78, 4.452, 12.076], [2.577, 4.349, 13.141], [1.006, 9.117, 11.894], [2.347, 10.496, 7.541], [7.582, 2.643, 12.811], [4.578, 6.407, 8.02], [10.536, 3.009, 9.912], [0.57, 4.385, 10.62], [6.336, 6.726, 10.4], [9.557, 2.281, 10.973], [7.896, 7.128, 8.188], [5.435, 1.147, 6.952], [3.135, 2.264, 6.444], [9.962, 4.317, 7.232], [5.628, 1.992, 11.075], [4.354, 2.448, 8.847], [2.32, 7.533, 7.93], [6.473, 6.124, 6.262], [8.878, 5.3, 6.509], [1.109, 0.936, 5.425], [4.142, 8.129, 9.76], [0.96, 6.769, 8.406], [9.624, 3.639, 8.679], [4.681, 8.892, 7.156], [5.628, 5.337, 7.413], [1.248, 1.996, 9.449], [3.78, 10.468, 5.346], [9.315, 9.25, 14.757], [1.101, 7.484, 16.132], [1.039, 9.727, 9.525], [6.508, 5.576, 22.536], [7.763, 2.074, 24.117], [8.299, 4.652, 17.753], [6.72, 2.215, 20.331], [9.231, 5.578, 22.722], [6.509, 2.075, 22.535], [6.471, 0.325, 24.492], [2.02, 1.509, 17.086], [6.469, 7.331, 24.492], [5.322, 0.346, 20.92], [2.445, 4.019, 20.185], [9.105, 7.827, 17.276], [1.216, 3.827, 24.484], [10.347, 7.326, 23.01], [9.565, 5.618, 19.062], [8.581, 9.406, 20.091], [9.239, 0.167, 17.086], [9.185, 7.618, 19.254], [9.222, 0.618, 19.138], [7.765, 9.073, 24.117], [6.86, 5.926, 17.385], [3.983, 2.077, 22.731], [6.511, 9.072, 22.534], [10.345, 3.826, 23.009], [1.217, 0.326, 24.484], [7.329, 4.17, 19.542], [9.233, 9.076, 22.723], [3.718, 0.299, 17.051], [3.06, 9.422, 19.426], [5.095, 7.329, 23.022], [9.73, 5.546, 16.36], [8.912, 7.325, 24.54], [3.657, 3.827, 24.544], [5.118, 7.388, 20.877], [6.469, 3.829, 24.492], [2.26, 9.577, 14.089], [8.91, 3.826, 24.536], [2.508, 9.075, 24.117], [8.621, 1.917, 20.429], [1.215, 7.326, 24.484], [1.409, 5.608, 18.017], [11.053, 1.714, 18.596], [4.001, 7.514, 19.081], [10.79, 2.218, 15.866], [1.282, 2.215, 20.413], [1.259, 5.57, 22.528], [10.596, 3.804, 20.873], [2.509, 5.574, 24.116], [7.764, 5.576, 24.117], [10.487, 7.333, 20.835], [6.935, 0.49, 19.133], [5.249, 3.751, 20.94], [10.346, 0.327, 23.011], [3.981, 9.079, 22.731], [3.656, 0.327, 24.546], [3.981, 5.578, 22.73], [1.256, 2.074, 22.529], [8.912, 0.325, 24.539], [5.097, 0.327, 23.023], [10.87, 0.328, 20.815], [6.216, 5.561, 20.426], [1.371, 8.965, 20.358], [6.628, 9.173, 20.411], [5.097, 3.829, 23.02], [7.131, 6.451, 14.664], [4.613, 0.361, 18.844], [4.643, 5.469, 19.073], [1.258, 9.072, 22.529], [9.229, 2.076, 22.723], [2.51, 2.076, 24.116], [3.655, 7.327, 24.545], [0.938, 5.502, 20.043], [9.997, 3.133, 13.525], [1.296, 10.156, 16.546], [9.889, 5.944, 12.549], [5.326, 2.369, 18.703], [2.682, 2.244, 15.231], [5.438, 8.958, 18.834], [3.055, 8.927, 15.941], [2.449, -0.025, 12.546], [2.323, 7.085, 20.114], [6.882, 8.705, 16.466], [8.829, 5.283, 14.366], [3.04, 1.651, 19.464], [8.562, 2.515, 17.89], [10.186, 9.061, 16.459], [2.997, 3.373, 17.482], [8.935, 2.02, 16.127], [8.135, 3.704, 15.743], [7.427, 7.176, 20.067], [7.822, 0.936, 15.043], [3.909, 3.646, 18.993], [10.725, 9.053, 18.739], [4.385, -0.045, 12.991], [1.519, 3.207, 14.266], [4.193, 7.395, 17.055], [1.355, 4.807, 15.374], [6.113, 7.24, 16.066]]}, "run_times": ["melt and quench of 2 cells with the learned potential PET-MAD, 64 runs (170 atoms): 2,197 to 5,024 s each on 4 vCPUs (AMD EPYC, Intel Xeon).", "r²SCAN relaxation, 128 runs (170 atoms): 110 to 1,292 s each on 16 vCPUs (AMD EPYC, Intel Xeon).", "HSE06 single point, 4 runs (170 atoms): 473 to 808 s each on 16 vCPUs (AMD EPYC, Intel Xeon)."]}